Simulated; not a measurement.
{"formula": "Th7Ru3", "space_group": "P6_3mc", "property": "pair of antisites", "of": {"defect": "Ru and Th on each other's sites", "charge": 0}, "method": {"name": "r²SCAN supercell, relaxed in a fixed cell", "program": "dft", "known_error": "It wasn't checked against measurement; in our tests larger cells changed it by up to 0.52 eV, and may change it by more where the two atoms aren't neighbours or leave their sites."}, "notes": ["Two nearby atoms of unlike elements, from among Ru and Th, were exchanged in a supercell of 60 atoms that repeats every 9.9 Å, and all atoms were relaxed in the fixed cell.", "An element's sites are numbered in the order in which the structure lists them.", "The values leave out spin–orbit coupling."], "caution": "The crystal's structure or ground state is in some doubt; see the notes after the results.", "structure": {"cell": {"a": 9.904, "c": 6.376}, "sites": [["Th", "2b", "1/3", "2/3", 0], ["Th", "6c", 0.1253, 0.8747, 0.2179], ["Th", "6c", 0.4595, 0.5405, 0.5134], ["Ru", "6c", 0.1856, 0.8144, 0.7556]], "relaxed_in": "r²SCAN", "starting_structure": "a calculated one from the Materials Project"}, "values": {"energy_to_exchange_two_nearby_atoms_eV": 3.68}, "ground_state": {"method": "r²SCAN", "program": "dft", "energy_above_hull_meV_per_atom": 0, "magnetic_order": "none"}, "notes_on_the_results": {"notes": ["The cheapest pair that stays exchanged is Ru–Th1 (5.22 Å), whose exchange takes 3.68 eV.", "The mean distance to the atoms that were nearest to each site goes from 2.90 to 3.64 Å with Th on Ru's site (6 Th, which end at 3.27 to 4.25 Å) and from 2.98 to 3.51 Å with Ru on Th1's site (3 Ru, which end at 3.10 to 4.33 Å). Those atoms are each site's nearest before the swap, and needn't be so afterwards. The distances that shorten by 0.4 Å or more, to under 3.6 Å, are 3 Ru–Th from 3.57 to 2.80 Å, 1 Ru–Th from 3.92 to 2.84 Å, 2 Ru–Th from 3.56 to 2.91 Å, 1 Th–Th from 4.95 to 3.45 Å, 1 Th–Th from 3.92 to 3.48 Å, 2 Ru–Th from 3.57 to 3.02 Å and 7 more, which may include new bonds. In all, 1 Ru and 3 Th move by 1.2 to 1.5 Å.", "A learned potential (PET-OMat) gave DFT its first guess, and found no other low minimum by pushing the atoms around this pair, leaving aside any in which it goes back. Ru–Th1 (2.98 Å), Ru–Th3 (2.83 Å), Ru–Th2 (3.12 Å) and Ru–Th2 (2.82 Å) don't count, since on relaxing one of the two atoms goes back to its own site. But the exchange of Ru–Th1 (2.98 Å) then leaves another defect, with an atom of Ru 3.9 Å from the nearest Ru site. That takes only about 1.7 eV, on the relaxation's k-points and with no further check, so the crystal may disorder more easily than its swap suggests. Further pairs were relaxed only with that potential, which puts Ru–Th3 (3.57 Å), Ru–Th1 (5.44 Å) and Ru–Th2 (3.58 Å) higher, though it can misrank them.", "The remaining notes are on the crystal's structure and ground state.", "Learned potentials relaxed some other structures of this formula and put them higher, and DFT didn't calculate them, so one may still be lower."]}, "run_times": {"this_property": ["The learned potential PET-OMat, relaxations of a supercell with an antisite pair, 2 runs (60 atoms, 4 defect positions): 33 to 63 s each on 16 vCPUs (Intel Xeon).", "r²SCAN relaxation in a fixed cell, 6 runs (60 atoms, 18 k-points): from 2.7 min (6 steps) to 19 min (20 steps) on 16 vCPUs (Intel Xeon), summing to 70 min.", "r²SCAN single point, 12 runs: from 45 s (20 atoms, 324 k-points) to 11 min (60 atoms, 18 k-points, spin-polarised) on 16 vCPUs, summing to 85 min.", "r²SCAN single point (20 atoms, 54 k-points): 68 s on 4 vCPUs (Intel Xeon).", "Together these used 42 vCPU-hours.", "Its runs, timed or not, include those on the perfect crystal."]}}